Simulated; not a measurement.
{"formula": "Sc5GaGe2", "space_group": "I4/mcm", "property": "electric field gradients and quadrupole couplings", "method": {"name": "r²SCAN", "program": "dft", "known_error": "In our tests on 74 crystals, 83 quadrupole couplings of various elements lay typically 10% from the measured ones, and within 25% four times in five, though small ones can be far off."}, "notes": ["The gradients are for atoms at rest. Vzz is the tensor's principal value of largest size. A coupling is the size of eQVzz/h, for the isotope's tabulated quadrupole moment Q (Stone, IAEA, INDC(NDS)-0833, 2021). A site's number counts its element's sites in the structure's order."], "caution": "Some of these results are doubtful; see the notes after them.", "structure": {"cell": {"a": 7.206, "c": 12.63}, "sites": [["Sc", "4c", 0, 0, 0], ["Sc", "16l", 0.1621, 0.6621, 0.1454], ["Ga", "4a", 0, 0, 0.25], ["Ge", "8h", 0.3602, 0.8602, 0]], "relaxed_in": "r²SCAN", "starting_structure": "a guess, made by putting other elements into a known structure and scaling its cell"}, "values": {"sites": {"Sc1": {"Vzz_1e21_V_per_m2": 4.29, "asymmetry": 0.0, "isotope": "45Sc", "quadrupole_coupling_size_MHz": 22.8, "highest_NQR_line_MHz": 4.89}, "Sc2": {"Vzz_1e21_V_per_m2": -0.97, "asymmetry": 0.5, "isotope": "45Sc", "quadrupole_coupling_size_MHz": 5.17, "highest_NQR_line_MHz": 1.08}, "Ga": {"Vzz_1e21_V_per_m2": 0.16, "asymmetry": 0.0, "Vzz_axis": "along c (towards a neighbouring Sc)", "isotope": "69Ga", "quadrupole_coupling_size_MHz": 0.649, "highest_NQR_line_MHz": 0.325}, "Ge": {"Vzz_1e21_V_per_m2": 6.76, "asymmetry": 0.5, "isotope": "73Ge", "quadrupole_coupling_size_MHz": 32.1, "highest_NQR_line_MHz": 5.23}}}, "ground_state": {"method": "r²SCAN", "program": "dft", "energy_above_hull_meV_per_atom": 62, "magnetic_order": "none"}, "notes_on_the_results": {"notes": ["At Ga, a coarser mesh of k-points changes the gradient by 6%.", "By Löwdin's projections, Ga's p orbital along the axis of Vzz holds 1.05 electrons, and the two across it 1.05 each on average. These counts move charge from anions to cations, so they compare only between sites with like neighbours, and to about 0.03 electron. In our tests an imbalance of under 0.2 electron followed the gradient poorly.", "At Sc1, Sc2 and Ge, a coarser mesh of k-points may change the gradient by up to a quarter, or by 0.04 × 10²¹ V/m² where it is small."]}, "run_times": {"this_property": ["r²SCAN single point with electric field gradients (16 atoms, 600 k-points): 11 s on 16 vCPUs (AMD EPYC).", "r²SCAN single point with electric field gradients (16 atoms, 288 k-points): 24 s on 4 vCPUs (AMD EPYC).", "r²SCAN single point (16 atoms, 288 k-points): 47 s on 4 vCPUs (Intel Xeon).", "Together these used 7.7 vCPU-minutes."]}}